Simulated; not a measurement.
{"formula": "Ca2Pd2In", "space_group": "C2/c", "property": "Seebeck coefficient against doping and temperature", "of": {"carriers": "electrons"}, "method": {"name": "Boltzmann equation at a constant relaxation time, on HSE06's bands with spin–orbit coupling, as our own script fitted them to its levels and r²SCAN's", "program": "The DFT code and BoltzTraP2 26.3.1", "known_error": "In our tests on five undoped semimetals at 300 K, it had the wrong sign in two, and missed the measured coefficients by 8 to 79 μV/K, while it gave another, Fe₂VAl, a false gap of about 1 eV. In later tests with the DFT code on ScAs and WSi₂, whose bands overlap by over 1 eV, it had the right signs, and missed their small coefficients by up to 7 μV/K. Our only test on a doped crystal whose bands overlap by over 0.1 eV in r²SCAN was Cu₃SbSe₄, which is really a semiconductor, and there it missed measured coefficients by up to 370 μV/K."}, "notes": ["Each mass is that of one parabolic band with as many electrons and the same conductivity or Seebeck coefficient. Those are of the electrons alone, and count the undoped crystal's own among them.", "The values without an axis are for grains of all orientations side by side. In so low a symmetry the axes are the conductivity's principal ones, which are found anew at each doping and temperature.", "While one sign of carrier conducts, the coefficient depends on how the relaxation time changes with energy, and not on its length. The second set of values has scattering in proportion to the density of states, which in doped crystals missed measurements by more, nearly always falling short, and sometimes had the wrong sign. Among undoped semimetals it had the measured sign in CoSi, NbP, NbAs, TaAs and ScAs, but on r²SCAN's bands not in Fe₂VAl.", "Doping only moves the Fermi level in the static crystal's bands, which is crude at 10²¹ per cm³. Phonon drag and polarons are left out, and whether the crystal can be so doped or so heated isn't calculated."], "caution": "Some of these results are doubtful; see the notes after them.", "values": {"seebeck_coefficient_microvolt_per_K": null}, "structure": {"cell": {"a": 10.15, "b": 5.73, "c": 8.159, "beta": 104.76}, "sites": [["Ca", "8f", 0.1489, 0.1472, 0.1494], ["Pd", "8f", 0.1337, 0.362, 0.5028], ["In", "4e", 0, 0.652, 0.25]], "relaxed_in": "r²SCAN", "starting_structure": "a calculated one from the Materials Project"}, "ground_state": {"method": "r²SCAN", "program": "dft", "energy_above_hull_meV_per_atom": 0, "magnetic_order": "none"}, "notes_on_the_results": {"notes": ["The interpolation misses further points by about 21 meV, which is more than our check allows. So the figures are only a guide, and aren't counted as this crystal's values.", "The bands are r²SCAN's, corrected by a fit to HSE06's own levels at 62 k-points. Near the edges the fit misses a point that is left out of it by about 18 meV, on average.", "The bands have an overlap of 1.00 eV, against an overlap of 0.86 eV in r²SCAN with spin–orbit coupling. A narrow gap or an overlap can change much with the method, and these results with it. HSE06 was made self-consistent on a thin k-mesh, which can widen a narrow gap by about 0.05 eV.", "Within 0.3 eV of their bottom, the conduction bands have minima at a point near k = (0.64, 0.44, −0.02) (4 valleys). Here k is in the reciprocal axes of the conventional cell. Valleys with a barrier of under 15 meV between them count as one.", "BoltzTraP2 interpolated the bands from 716 k-points that symmetry leaves distinct, and misses further points in and around the overlap by about 21 meV.", "If the real crystal has a gap, even HSE06 may leave it too narrow or closed, since the structure was relaxed without one, which can move the bonds that set it.", "The undoped crystal's own electrons and holes change the coefficient by 10 μV/K or more up to 10²⁰ per cm³ at 300 K, up to 10²¹ at 600 K and up to 10²¹ at 900 K, and the second set's often at heavier doping and lower temperature too. Those values, of which some even have their sign reversed, hang on the overlap, and on giving electrons and holes the same relaxation time.", "The undoped values hang on the overlap, and the coefficient above all on the assumption that electrons and holes have the same relaxation time. At 600 and 900 K the two sets disagree even in its sign, so the bands alone don't settle it.", "The highest power factor is sought among the dopings of 10¹⁷ to 10²¹ per cm³ that give the coefficient the carriers' own sign, and leave the Fermi level within 0.5 eV of the overlap. At 300, 600 and 900 K it is still rising at one of those limits. At 300, 600 and 900 K its coefficient is under 100 μV/K in size, so the carriers' own conduction of heat would leave a poor thermoelectric."]}, "run_times": {"this_property": ["r²SCAN+SOC single point with band energies, 13 runs (10 atoms, 240 k-points): from 26 s (bands at 8 k-points) to 77 s (bands at 100 k-points) on 16 vCPUs (AMD EPYC), summing to 11 min.", "Gaussian-process model of a hybrid's correction to the bands, 5 runs: 2 to 3 s each on 4 vCPUs (AMD EPYC), summing to 12 s.", "HSE06+SOC single point with band energies, 4 runs (10 atoms, 18 k-points, light settings): from 6.2 min (bands at 12 k-points) to 12 min (bands at 18 k-points) on 16 vCPUs (AMD EPYC), summing to 38 min.", "BoltzTraP2, band interpolation and Boltzmann transport (10 atoms, 10 bands, 716 irreducible k-points): 41 s on 4 vCPUs (AMD EPYC).", "BoltzTraP2, band interpolation and search for valleys (10 atoms, 10 bands, 716 irreducible k-points): 32 s on 4 vCPUs (AMD EPYC).", "Together these used 13 vCPU-hours."]}}